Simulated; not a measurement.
{"formula": "Ca2LaIn9", "space_group": "P4/mmm", "property": "orbital make-up of the electronic states", "method": {"name": "r²SCAN, with Löwdin's projections of the states", "program": "our DFT code", "known_error": "In our tests on 61 crystals, our DFT code and VASP agreed within 0.05 eV on a centre and 1 point on a share nine times in ten, but another choice of orbitals often changes a share by 10 to 60% of itself, and typically moves a centre by 0.1 eV, or by 0.3 for an early metal's d and 0.7 for a metal's p."}, "notes": ["Our DFT code projects the states on free atoms' orbitals, made orthogonal by Löwdin's method, and our own script averages over energy, so counts and shares are approximate.", "A shell's centre is the mean energy of the middle 80% of its filled states, over all its element's atoms, and its marks are the means around their 10% and 90% points. Its count includes its share of the bonds, so a formally empty shell has one too.", "Energies are from the Fermi level, and states are counted down to −12 eV, or −17 for La 5d, In 5s and In 5p. A shell may have gaps between its marks, so its centre is a mean and needn't be a level. Weight in a distant band can pull a mark far out, and the centre too.", "Densities of states are of both spins, and are converged to about 5%, except beside narrow peaks and in dips. Those at the Fermi level are averaged over about 0.1 eV, so beside a steep edge they take in its tail.", "The rest of the states lies in shells that aren't named, such as most elements' outer s, or in no orbital, as between the atoms. Most metals' empty p shells aren't projected on, so their neighbours' counts and shares take in part of that weight.", "The empty d shell of Ca is projected on for the shares, and not for the counts.", "The d shells of Ca and La are wide enough to take in part of the neighbours' states, so their weight in the filled states and at the Fermi level can be too high.", "The f shell of La is empty in the free atom, so its count is mixed in from other states, and its weight in the filled states and at the Fermi level depends much on the projection.", "These states are calculated without spin–orbit coupling, which would split In 5p."], "values": {"filled_shells": {"La 5d": {"electrons_per_atom": 2.5, "centre_eV": -2.15, "lower_mark_eV": -5.7, "upper_mark_eV": -0.4}, "La 4f": {"electrons_per_atom": 0.1, "centre_eV": -1.22, "lower_mark_eV": -3.9, "upper_mark_eV": -0.1}, "In 5s": {"electrons_per_atom": 1.2, "centre_eV": -5.13, "lower_mark_eV": -7.9, "upper_mark_eV": -1.8}, "In 5p": {"electrons_per_atom": 2.0, "centre_eV": -2.65, "lower_mark_eV": -6.7, "upper_mark_eV": -0.5}}, "states_at_the_fermi_level_per_eV_per_atom": 0.46, "mean_states_per_eV_per_atom_in_ranges_from_the_fermi_level": {"−1.5 to 0 eV": 0.53, "−0.3 to 0 eV": 0.47, "0 to 0.3 eV": 0.49, "0 to 1.5 eV": 0.48}, "shares_at_the_fermi_level_percent": {"In 5p": 52, "In 5s": 16, "Ca 3d": 14, "La 5d": 12, "La 4f": 2, "the rest": 3}, "states_at_the_fermi_level_per_eV_per_atom_of_its_element": {"Ca 3d": 0.38, "La 5d": 0.68, "La 4f": 0.13, "In 5s": 0.097, "In 5p": 0.32}}, "structure": {"cell": {"a": 4.706, "c": 14.161}, "sites": [["Ca", "2g", 0, 0, 0.3361], ["La", "1a", 0, 0, 0], ["In", "1c", 0.5, 0.5, 0], ["In", "2e", 0, 0.5, 0.5], ["In", "2h", 0.5, 0.5, 0.3334], ["In", "4i", 0, 0.5, 0.1721]], "relaxed_in": "r²SCAN", "starting_structure": "a calculated one from the Alexandria database"}, "ground_state": {"method": "r²SCAN", "program": "our DFT code", "energy_above_hull_meV_per_atom": 32, "magnetic_order": "none"}, "notes_on_the_results": {"notes": ["Within 1.5 eV of the Fermi level the density of states, per eV and atom and averaged over about 0.1 eV, is highest (0.62) at −1.20 eV. Within 1.5 eV of the Fermi level it is lowest (0.36) at +0.55 eV."]}, "run_times": {"this_property": ["Our DFT code, r²SCAN single point with density of states, 2 runs (12 atoms, 192 k-points, 980-point k-mesh for the density of states): 24 s each on 16 vCPUs (AMD EPYC).", "Of these, the runs added for the analysis of the shells (methods run: r²SCAN) used 6.4 vCPU-minutes.", "Of these, the runs added for the analysis of the Fermi level (methods run: r²SCAN) used 6.4 vCPU-minutes.", "A calculation may also rest on runs that weren't added for it."]}}